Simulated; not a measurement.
{"property": "migration barrier of a dopant or an impurity", "host": "InP", "host_structure": "zinc-blende", "guest": "Sb", "defect": "interstitial Sb", "charge": 1, "unpaired_electrons": 0, "choice_of_charge": "A rough first look in r²SCAN tried the charges +3, +1, 0 and −1. This one was taken as the lowest of those over part of the gap. It needn't be the stable one at a given Fermi level.", "definition": "The highest point of the lowest path that was found on which the guest can travel without end in at least one direction, counted from the defect's lowest form (a form is a relaxed local minimum), at a fixed charge and spin. As for diffusion in equilibrium, the path needn't pass through that form, though a guest that starts there has to get out of it first. The guest may take a host atom's site while that atom stays beside it (within 3.3 Å for the lowest form, unless the path has a lower one, and about 4.7 Å on the way, or 0.3 Å more in the larger cell). It leaves out the energy to form the defect, and any trapping at others.", "method": "Plane-wave PAW DFT in our DFT code, on the host's r²SCAN lattice, with the supercell fixed and all atoms free. Forms were relaxed from many starts and joined by climbing-image elastic bands, in r²SCAN at 420 eV, in 64 sites with 2×2×2 k-points. The search then went on from its low forms and hops in 216 sites with one mean-value k-point. In all it took 135 relaxations and 100 bands in r²SCAN. r²SCAN's barrier is from single points on the deciding structures, at 520 eV with 2×2×2 k-points. HSE06's adds to each of those the change from r²SCAN to HSE06 in the 64-site cell, where both relaxed the forms and the bands. HSE06 had no search of its own. The barrier has no spin polarisation. Single points at 420 eV, with the searches' k-points, then tested the lowest form and the highest saddle against r²SCAN's triplet and, if that lay under 2.5 eV above, against a start with opposite spins. Warnings about magnetism can come from those. A charged cell has a uniform background, and no correction, which would nearly cancel in a barrier. There is no zero-point, thermal, spin–orbit or added dispersion term.", "known_errors": "Against measured barriers of interstitials, r²SCAN missed 13 in covalent semiconductors, mostly silicon, by 0.11 eV on average (at worst 0.75 too low); 5 of H, Li and He in TiO₂, SnO₂ and In₂O₃ by 0.42 eV on average (at worst 1.15 too low); and 10 loosely measured ones, most in nitrides, by 0.43 eV on average (at worst 1.15 too low). HSE06 did about as well. None was of a halogen or in HfO₂, ZrO₂ or Al₂O₃, and a measured barrier can include trapping or be along a harder direction. The search can miss a lower form or path. A second one, with other random starts and twice the effort, moved 3 of 97 barriers by over 0.1 eV. VASP, on the same structures, came within 0.02 eV of 18 r²SCAN barriers of closed-shell defects in hosts with a gap, on average, and 0.11 at worst.", "migration_barrier_eV": {"r2SCAN": 1.04, "HSE06": 1.09}, "r2SCAN_barrier_is_for_travel": "in all three dimensions", "directions": {"about": "These are r²SCAN's as relaxed, and those by extent count from form A. Directions and planes are in the conventional cell, and stand for their equivalents, which together may span more dimensions than one path does. All but the lowest had a lighter search, and so are upper bounds.", "r2SCAN_barriers_by_extent_of_travel_eV": {"in all three dimensions": 1.04}, "if_it_never_rests_on_a_host_site": {"r2SCAN_barrier_eV": 0.64, "from_a_form_whose_r2SCAN_energy_is_eV": 0.51, "which_is": "Sb between the sites. Nearest to the guest are 2 P at 2.53 Å and 1 In at 2.66 Å."}}, "path": {"about": "Structures and energies here are r²SCAN's as relaxed, before the final single points, and energies count from form A. A letter stands for all of a form's copies by symmetry, and a hop may be taken either way. Up to five of the lowest forms are listed, with those on the path. Other atoms than those named may lie well off their sites.", "forms": {"A": {"r2SCAN_energy_eV": 0.0, "is": "Sb on a site of P, with a displaced P atom 2.6 Å from it. Nearest to the guest are 1 P at 2.57 Å and 3 In at 2.78 to 2.88 Å."}, "B": {"r2SCAN_energy_eV": 0.33, "is": "Sb on a site of P, with a displaced P atom 2.7 Å from it. Nearest to the guest are 1 P at 2.69 Å and 4 In at 2.77 to 2.88 Å."}, "C": {"r2SCAN_energy_eV": 0.34, "is": "Sb on a site of P, with a displaced P atom 2.8 Å from it. Nearest to the guest are 1 P at 2.78 Å and 4 In at 2.79 to 2.88 Å."}, "D": {"r2SCAN_energy_eV": 0.46, "is": "Sb 0.6 Å from a site of P, with a displaced P atom 3.6 Å from it. Nearest to the guest are 4 In at 2.69 to 2.78 Å."}, "E": {"r2SCAN_energy_eV": 0.51, "is": "Sb between the sites. Nearest to the guest are 2 P at 2.53 Å and 1 In at 2.66 Å."}, "F": {"r2SCAN_energy_eV": 0.93, "is": "Sb between the sites. Nearest to the guest are 1 P at 2.46 Å, 1 In at 2.75 Å, 1 P at 2.82 Å, 1 In at 3.00 Å and 1 P at 3.07 Å."}}, "hops": [{"hop": 1, "between": ["E", "A"], "largest_moves": "P by 2.4 Å, Sb by 2.4 Å, In by 1.3 Å and In by 1.0 Å", "r2SCAN_energies_along_it_eV": [0.52, 0.67, 0.99, 1.04, 0.84, 0.43, 0.35, 0.38, 0.38, 0.25, 0.02], "is_the_highest": true}, {"hop": 2, "between": ["A", "D"], "largest_moves": "In by 1.4 Å and Sb by 0.7 Å", "r2SCAN_energies_along_it_eV": [0.01, 0.12, 0.51, 0.79, 0.63, 0.5, 0.46]}, {"hop": 3, "between": ["A", "A"], "largest_moves": "P by 1.8 Å", "r2SCAN_energies_along_it_eV": [0.0, 0.17, 0.38, 0.95, 0.52, 0.27, 0.08, 0.01]}], "a_sequence_of_hops_that_repeats": [1, 1, 2, 2, 3], "at_the_highest_saddle": "Nearest to the guest are 1 P at 2.41 Å and 2 In at 2.69 to 2.86 Å."}, "r2SCAN_as_relaxed_by_sites_in_the_supercell_eV": {"64": 1.03, "216": 1.04, "64, for the larger cell's form and saddle": 1.03}, "structures": {"about": "The cells are the host's r²SCAN ones. The atoms are those within 4.5 Å of the guest, in Å from it, as r²SCAN relaxed them. The saddle needn't lie beside the lowest form.", "space_group": "F-43m (216)", "conventional_cell_ang": [[5.907, 0.0, 0.0], [0.0, 5.907, 0.0], [0.0, 0.0, 5.907]], "supercell_ang": [[0.0, -17.722, 0.0], [-17.722, 0.0, 0.0], [0.0, 0.0, -17.722]], "lowest_form": ["Sb 0.00 0.00 0.00", "P -0.99 2.34 -0.41", "In -1.57 -1.71 1.54", "In 1.75 1.51 1.55", "In 1.63 -1.55 -1.80", "In -1.27 1.41 -2.65", "P -2.89 -0.09 2.97", "P 0.14 2.94 2.93", "P 0.12 -3.05 2.87", "P -2.95 2.99 0.27", "P -2.88 -3.09 -0.12", "P 3.02 -2.96 -0.16", "P 3.09 2.90 -0.11", "P 3.15 -0.08 2.92", "P 0.10 -3.07 -3.14", "P -2.95 -0.23 -3.32", "P 3.14 -0.04 -3.16"], "highest_saddle": ["Sb 0.00 0.00 0.00", "P 0.84 -2.10 0.84", "In -1.88 0.40 -1.89", "In 2.00 0.45 2.00", "P -2.92 1.73 0.09", "P 0.09 1.74 -2.92", "P 3.20 1.74 0.15", "P 0.15 1.74 3.20", "In 1.68 -2.97 -1.42", "In -1.42 -2.97 1.69", "In -1.32 3.13 1.59", "In 1.59 3.13 -1.32", "P 3.05 -1.29 -2.79", "P -2.80 -1.29 3.05"]}, "warnings_in_any_run_including_those_set_aside": {"cutoff_below_recommended": "The cutoff of 420 eV is below the recommended 500 eV.", "neb_end_point": "The last end point is at least 0.019 eV higher than another geometry on the same side of the energy maximum, so the barrier from this end point is underestimated.", "lost_moment": "An atom or the cell lost its initial magnetic moment."}, "run_times": ["a first look at one charge, with several r²SCAN relaxations side by side, in our DFT code (65 atoms): 680 s on 16 vCPUs (AMD EPYC).", "a stretch of the search, which is many r²SCAN relaxations and elastic bands, in our DFT code, 6 runs (65 atoms): 3,990 to 6,327 s each on 16 vCPUs (AMD EPYC).", "r²SCAN single point, in our DFT code, 2 runs (65 atoms): 52 to 59 s each on 16 vCPUs (AMD EPYC).", "a stretch of the search, which is many r²SCAN relaxations and elastic bands, in our DFT code, 2 runs (217 atoms): 4,186 to 6,144 s each on 32 vCPUs (AMD EPYC).", "r²SCAN single point, at the higher cutoff and on the finer mesh, in our DFT code, 6 runs (217 atoms): 282 to 534 s each on 16 vCPUs (AMD EPYC).", "relaxations in r²SCAN and then in HSE06, in our DFT code (65 atoms): 284 s on 16 vCPUs (AMD EPYC).", "elastic bands in r²SCAN and then in HSE06, with their ends' relaxations, in our DFT code, 5 runs (65 atoms): 1,310 to 2,078 s each on 16 vCPUs (AMD EPYC).", "HSE06 single point, in our DFT code (65 atoms): 221 s on 16 vCPUs (AMD EPYC).", "r²SCAN single points that test a closed shell against spin-polarised states, in our DFT code (217 atoms): 461 s on 32 vCPUs (AMD EPYC).", "r²SCAN and HSE06 single points that test a closed shell against spin-polarised states, in our DFT code, 2 runs (65 atoms): 1,311 to 1,461 s each on 16 vCPUs (AMD EPYC)."]}